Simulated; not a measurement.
{"formula": "Hf2TiN3", "space_group": "Immm", "property": "magnetic moments under pressure", "method": {"name": "r²SCAN, from cells of slightly less and more volume with the shape and atoms relaxed, at 0 K", "program": "dft", "known_error": "In our tests of r²SCAN on three strongly magnetic metals, the net moment's fall with pressure was within 12% of the measured one in two of them, but three times too small in YFe₂, and in 29 crystals whose d ln m/d ln V was 1 or more, another meta-GGA found no magnetic order in half, and typically differed by a factor of two in the rest."}, "notes": ["The values leave out spin–orbit coupling."], "caution": "The crystal's structure or ground state is in some doubt; see the notes after the results.", "structure": {"cell": {"a": 3.156, "b": 4.442, "c": 9.452}, "sites": [["Hf", "4i", 0, 0, 0.3369], ["Ti", "2a", 0, 0, 0], ["N", "2d", 0.5, 0, 0.5], ["N", "4j", 0.5, 0, 0.1668]], "relaxed_in": "r²SCAN", "starting_structure": "a calculated one from the Alexandria database"}, "values": {"log_moment_slope_with_log_volume": 6.84, "hydrostatic_bulk_modulus_GPa": 257}, "ground_state": {"method": "r²SCAN", "program": "dft", "energy_above_hull_meV_per_atom": 36, "magnetic_order": "antiferromagnetic"}, "notes_on_the_results": {"notes": ["With 2% less and more volume (steps of 0.02 in ln V), and the shape and atoms relaxed, in the same magnetic order, the pressure changes by +5.32 and −4.95 GPa, which is a bulk modulus of 257 GPa. Each 1% of volume changes a by 0.34%, b by 0.29% and c by 0.37%.", "The integral of the spin density's size, which is 0.15 μB per atom, changes by −15.93% when squeezed and by +11.42% when stretched, so d ln m/d ln V is 6.84.", "The remaining notes are on the crystal's structure and ground state.", "Only some starts reach its moments, and DFT often gives such a metal moments that the real one lacks, so this one's may not be real."]}, "run_times": {"this_property": ["r²SCAN relaxation in a fixed cell, 7 runs (12 atoms, 9×9×9 k-mesh, spin-polarised, 3 steps): 30 to 51 s each on 16 vCPUs (AMD EPYC), summing to 4.5 min."]}}